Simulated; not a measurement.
{"formula": "Ba2Ca2Ga3", "space_group": "C2/m", "property": "magnetic moments under pressure", "method": {"name": "r²SCAN, from cells of slightly less and more volume with the shape and atoms relaxed, at 0 K", "program": "dft", "known_error": "In our tests of r²SCAN on three strongly magnetic metals, the net moment's fall with pressure was within 12% of the measured one in two of them, but three times too small in YFe₂, and in 29 crystals whose d ln m/d ln V was 1 or more, another meta-GGA found no magnetic order in half, and typically differed by a factor of two in the rest."}, "caution": "Some of these results are doubtful; see the notes after them.", "values": {"log_moment_slope_with_log_volume": -0.26, "hydrostatic_bulk_modulus_GPa": 21.7}, "structure": {"cell": {"a": 15.381, "b": 3.982, "c": 8.136, "beta": 107.52}, "sites": [["Ba", "4i", 0.314, 0, 0.7471], ["Ca", "4i", 0.4359, 0, 0.2446], ["Ga", "2a", 0, 0, 0], ["Ga", "4i", 0.0805, 0, 0.4707]], "relaxed_in": "r²SCAN", "starting_structure": "a calculated one from the Alexandria database"}, "ground_state": {"method": "r²SCAN", "program": "dft", "energy_above_hull_meV_per_atom": 103, "magnetic_order": "ferromagnetic", "kind_of_order_is_decided_in_this_method": false}, "notes_on_the_results": {"notes": ["With 2% less and more volume (steps of 0.02 in ln V), and the shape and atoms relaxed, in the same magnetic order, the pressure changes by +0.44 and −0.42 GPa, which is a bulk modulus of 21.7 GPa. Each 1% of volume changes a by 0.22%, b by 0.59% and c by 0.13%, and the angles too.", "The integral of the spin density's size, which is 0.08 μB per atom, changes by +0.61% when squeezed and by −0.43% when stretched, so d ln m/d ln V is −0.26. The net moment changes by +0.019 and −0.017 μB per formula unit.", "Its elastic constants didn't settle whether the structure is mechanically stable, and these results are for it with its symmetry kept.", "The remaining notes are on the crystal's structure and ground state.", "The magnetic order is undecided, since no order with opposed spins was tried. DFT often gives a metal weak moments that the real one lacks, so this one's may not be real."]}, "run_times": {"this_property": ["r²SCAN relaxation in a fixed cell, 9 runs (7 atoms, 432 k-points, spin-polarised): from 26 s (2 steps) to 2.5 min (4 steps) on 16 vCPUs, summing to 11 min."]}}